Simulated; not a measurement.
{"formula": "Sm3NiGaS7", "space_group": "P6_3", "property": "electric field gradients and quadrupole couplings", "method": {"name": "r²SCAN", "program": "our DFT code", "known_error": "In our tests on 74 crystals, none a known magnet or with a U, 83 quadrupole couplings lay typically 10% from the measured ones, but small ones can be far off, and in four salts with nearly degenerate d orbitals Fe's Mössbauer splittings were mostly 1.6 to 3 times too large."}, "notes": ["The gradients are for atoms at rest. Vzz is the tensor's principal value of largest size. A coupling is the size of eQVzz/h, for the isotope's tabulated quadrupole moment Q (Stone, IAEA, INDC(NDS)-0833, 2021). A site's number counts its element's sites in the structure's order.", "The gradient at Ni is less sure than the known error says. In our repeats of gradients over 0.3 × 10²¹ V/m² that passed our other checks, our DFT code's and VASP's sizes differed by over a quarter at 17 of 48 sites of Ni and 12 of 44 of Ir, against 4% of all others.", "The gradients are those of the magnetic state, whose order, uneven filling of the orbitals or slight distortion can give a site a gradient or an asymmetry that the structure's symmetry forbids. Where it makes a site's atoms differ, the largest is given. An NQR line leaves out the hyperfine field of that order, which would split it.", "Any hyperfine field from the 4f moments of Sm is left out.", "The remaining notes are on the crystal's structure and ground state.", "Sm is calculated as trivalent, with its 4f electrons held in the core, so their moment and levels are left out. Its PAW file is pslibrary's, regenerated with an added f projector that was set by agreement with VASP.", "Sm's empty 4f level may really lie below the conduction band, and narrow the gap.", "r²SCAN can choose the wrong magnetic order, or give one to a crystal that really has none."], "caution": "The crystal's structure or ground state is in some doubt; see the notes after the results.", "structure": {"cell": {"a": 9.746, "c": 6.188}, "sites": [["Sm", "6c", 0.1566, 0.376, 0], ["Ni", "2a", 0, 0, 0.1732], ["Ga", "2b", "1/3", "2/3", 0.5755], ["S", "2b", "1/3", "2/3", 0.2132], ["S", "6c", 0.0896, 0.5671, 0.7262], ["S", "6c", 0.0984, 0.2288, 0.4121]], "relaxed_in": "r²SCAN", "starting_structure": "a calculated one from the Materials Project"}, "values": {"sites": {"Sm": {"Vzz_1e21_V_per_m2": null}, "Ni": {"Vzz_1e21_V_per_m2": 1.07, "asymmetry": 0.0, "isotope": "61Ni", "quadrupole_coupling_size_MHz": 4.21, "highest_NQR_line_MHz": 2.1}, "Ga": {"Vzz_1e21_V_per_m2": -0.21, "asymmetry": 0.0, "Vzz_axis": "along c (towards a neighbouring S)", "isotope": "69Ga", "quadrupole_coupling_size_MHz": 0.858, "highest_NQR_line_MHz": 0.429}, "S1": {"Vzz_1e21_V_per_m2": 7.91, "asymmetry": 0.0, "isotope": "33S", "quadrupole_coupling_size_MHz": 13.3, "highest_NQR_line_MHz": 6.63}, "S2": {"Vzz_1e21_V_per_m2": 6.3, "asymmetry": 0.12, "isotope": "33S", "quadrupole_coupling_size_MHz": 10.6, "highest_NQR_line_MHz": 5.3}, "S3": {"Vzz_1e21_V_per_m2": -3.99, "asymmetry": 0.15, "isotope": "33S", "quadrupole_coupling_size_MHz": 6.69, "highest_NQR_line_MHz": 3.36}}}, "ground_state": {"method": "r²SCAN", "program": "our DFT code", "energy_above_hull_meV_per_atom": 0, "magnetic_order_without_4f_moments": "antiferromagnetic"}, "notes_on_the_results": {"notes": ["In 10²¹ V/m², Vzz comes out as −11.0 (asymmetry 0.45) at Sm. That isn't given as a value, since the 4f electrons are frozen as a round shell, which leaves out their own gradient.", "By Löwdin's projections, Ga's p orbital along the axis of Vzz holds 0.59 electrons, and the two across it 0.58 each on average. These counts move charge from anions to cations, so they compare only between sites with like neighbours, and to about 0.03 electron. In our tests an imbalance of under 0.2 electron followed the gradient poorly.", "The remaining notes are on the crystal's structure and ground state.", "Without a U, the gap in r²SCAN of a compound with moments on an open d shell can be several times too narrow."]}, "run_times": {"this_property": ["Our DFT code, r²SCAN single point with electric field gradients (24 atoms, 96 k-points, spin-polarised): 52 s on 16 vCPUs (AMD EPYC).", "Our DFT code, r²SCAN single point (24 atoms, 96 k-points, spin-polarised): 65 s on 16 vCPUs (AMD EPYC).", "Together these used 31 vCPU-minutes."]}}